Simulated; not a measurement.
{"formula": "VWRh2", "space_group": "P4/mmm", "property": "orbital make-up of the electronic states", "method": {"name": "r²SCAN, with Löwdin's projections of the states", "program": "our DFT code", "known_error": "In our tests on 61 crystals, our DFT code and VASP agreed within 0.05 eV on a centre and 1 point on a share nine times in ten, but another choice of orbitals often changes a share by 10 to 60% of itself, and typically moves a centre by 0.1 eV, or by 0.3 for an early metal's d and 0.7 for a metal's p."}, "notes": ["Our DFT code projects the states on free atoms' orbitals, made orthogonal by Löwdin's method, and our own script averages over energy, so counts and shares are approximate.", "A shell's centre is the mean energy of the middle 80% of its filled states, over all its element's atoms, and its marks are the means around their 10% and 90% points. Its count includes its share of the bonds, so a formally empty shell has one too.", "Energies are from the Fermi level, and states are counted down to −12 eV, or −17 for V 3d and W 5d. A shell may have gaps between its marks, so its centre is a mean and needn't be a level. Weight in a distant band can pull a mark far out, and the centre too.", "Densities of states are of both spins, and are converged to about 5%, except beside narrow peaks and in dips. Those at the Fermi level are averaged over about 0.1 eV, so beside a steep edge they take in its tail.", "The rest of the states lies in shells that aren't named, such as most elements' outer s, or in no orbital, as between the atoms. Most metals' empty p shells aren't projected on, so their neighbours' counts and shares take in part of that weight.", "These states are calculated without spin–orbit coupling, which would split W 5d."], "structure": {"cell": {"a": 3.839, "c": 3.803}, "sites": [["V", "1a", 0, 0, 0], ["W", "1c", 0.5, 0.5, 0], ["Rh", "2e", 0, 0.5, 0.5]], "relaxed_in": "r²SCAN", "starting_structure": "a calculated one from the Alexandria database"}, "values": {"filled_shells": {"V 3d": {"electrons_per_atom": 3.8, "centre_eV": -1.84, "lower_mark_eV": -4.8, "upper_mark_eV": -0.3}, "W 5d": {"electrons_per_atom": 4.9, "centre_eV": -2.89, "lower_mark_eV": -5.3, "upper_mark_eV": -0.6}, "Rh 4d": {"electrons_per_atom": 8.2, "centre_eV": -3.27, "lower_mark_eV": -5.2, "upper_mark_eV": -1.1}}, "states_at_the_fermi_level_per_eV_per_atom": 0.78, "mean_states_per_eV_per_atom_in_ranges_from_the_fermi_level": {"−1.5 to 0 eV": 1.11, "−0.3 to 0 eV": 0.89, "0 to 0.3 eV": 0.67, "0 to 1.5 eV": 0.85}, "shares_at_the_fermi_level_percent": {"V 3d": 39, "W 5d": 26, "Rh 4d": 24, "the rest": 12}, "states_at_the_fermi_level_per_eV_per_atom_of_its_element": {"V 3d": 1.2, "W 5d": 0.8, "Rh 4d": 0.37}}, "ground_state": {"method": "r²SCAN", "program": "our DFT code", "energy_above_hull_meV_per_atom": 56, "magnetic_order": "none"}, "notes_on_the_results": {"notes": ["Within 1.5 eV of the Fermi level the density of states, per eV and atom and averaged over about 0.1 eV, is highest (1.35) at +1.10 eV. Within 1.5 eV of the Fermi level it is lowest (0.49) at +0.60 eV."]}, "run_times": {"this_property": ["Our DFT code, r²SCAN single point with density of states (4 atoms, 9×9×9 k-mesh, 17×17×17 k-mesh for the density of states): 15 s on 4 vCPUs (AMD EPYC)."]}}